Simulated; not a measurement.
{"formula": "YCu5Ga2", "space_group": "Immm", "property": "relaxed structure and formation energy", "method": {"name": "r²SCAN", "program": "dft", "known_error": "On alloys and other crystals with few anions or none in our tests, it missed measured formation enthalpies by 0.05 eV per atom and volumes by 1.5% on average. Its competing phases and elements may have used any of our builds. Put on one zero, their energies agreed within 0.13 meV per atom in nine of ten, but about one magnetic run in fifty ended in another state."}, "notes": ["A learned potential took the relaxation's first steps, and DFT finished it. No distortion of lower symmetry was looked for, except any that an order of spins or orbitals brings, so the crystal may be unstable against one.", "The hull is built from a list of measured and predicted phases of these elements, in the same method. Most of those were relaxed by a learned potential and then loosely by DFT, which in a few left the potential's cell as it was.", "In our tests the cohesive energies of 22 transition metals missed by 0.4 eV per atom on average, and a compound carries its elements' errors in proportion.", "The states at the Fermi level are averaged over about 0.1 eV.", "A label such as Cu1 counts that element's sites, in the structure's order.", "The formation energy is relative to hcp Y (ferromagnetic in r²SCAN, unlike the real metal; the moments lower that metal by about 40 meV per Y atom), fcc Cu and α-Ga.", "Our list of phases has no other structure of this formula, so none was compared."], "values": {"formation_energy_eV_per_atom": -0.219, "energy_above_hull_meV_per_atom": 94, "cohesive_energy_eV_per_atom": 3.88, "band_gap_eV": 0.0, "states_at_fermi_level_per_eV_per_atom": 0.38, "unenhanced_sommerfeld_coefficient_mJ_per_K2_per_mol_of_atoms": 0.91, "density_g_per_cm3": 7.49, "volume_Å3_per_atom": 15.13, "magnetic_order": "none", "dimensions_of_bonding": 3, "is_polar": false, "nearest_neighbours_Å": {"Cu–Ga": 2.41, "Y–Ga": 3.01}, "neighbours": {"Y": "4 Ga at 3.01 Å and 10 Cu (8 at 3.11 and 2 at 3.39 Å)", "Cu1": "2 Ga at 2.41 Å, 8 Cu at 2.57 Å and 2 Y at 3.39 Å", "Cu2": "3 Ga (1 at 2.41 and 2 at 2.52 Å), 6 Cu (4 at 2.49 to 2.57 and 2 at 3.06 Å) and 2 Y at 3.11 Å", "Ga": "7 Cu (3 at 2.41 and 4 at 2.52 Å) and 2 Y at 3.01 Å"}, "shortest_distances_of_other_pairs_Å": {"Y–Y": 3.74, "Ga–Ga": 3.74}, "lowest_mixture_of_other_formulas": [{"formula": "YCu3Ga2", "space_group": "Cmmm", "share_of_atoms": 0.75, "formation_energy_eV_per_atom": -0.417, "structure_is_by_analogy": true}, {"formula": "Cu", "share_of_atoms": 0.25}], "energy_above_that_mixture_meV_per_atom": 94}, "structure": {"cell": {"a": 3.736, "b": 6.778, "c": 9.559}, "sites": [["Y", "2a", 0, 0, 0], ["Cu", "2d", 0.5, 0, 0.5], ["Cu", "8l", 0, 0.1834, 0.3679], ["Ga", "4j", 0.5, 0, 0.2476]], "relaxed_in": "r²SCAN", "before_relaxation": {"source": "a calculated one from the Alexandria database", "space_group": "Immm", "cell": {"a": 3.749, "b": 6.891, "c": 9.668}, "sites": [["Y", "2a", 0, 0, 0], ["Cu", "2d", 0.5, 0, 0.5], ["Cu", "8l", 0, 0.1852, 0.3679], ["Ga", "4j", 0.5, 0, 0.2467]]}}, "notes_on_the_results": {"notes": ["No lower state came from starting with parallel spins."]}, "run_times": {"relaxation_and_ground_state": ["The learned potential PET-MAD, first guess at the structure, which DFT may not use (8 atoms): 18 s on 4 vCPUs (AMD EPYC).", "r²SCAN single point, 5 runs (8 atoms): from 8 s (288 k-points, light settings) to 41 s (288 k-points, spin-polarised, light settings) on 4 vCPUs, summing to 2.0 min.", "r²SCAN relaxation, 2 runs (8 atoms): 10 s (320 k-points, 6 steps) and 12 s (864 k-points, 5 steps) on 16 vCPUs (AMD EPYC).", "r²SCAN single point with band energies (8 atoms, 384 k-points, bands at 300 k-points): 14 s on 16 vCPUs (AMD EPYC).", "Together these used 19 vCPU-minutes."]}}